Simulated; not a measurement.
{"formula": "MnPd15Sb4", "space_group": "P4/mmm", "property": "Bader charges", "method": {"name": "r²SCAN, with Bader's analysis of the density", "program": "our DFT code", "known_error": "In our tests on over 100 crystals, our DFT code's and VASP's mean charges of an element differed by 0.01 e in the median, and by about 0.3 e at most, in perchlorates, where our DFT code's match a calculation with all the electrons."}, "notes": ["Sites are numbered by element in the order of the structure's list, and are given only where an element's atoms differ by 0.05 e or more.", "A Bader charge is not an oxidation state: in a salt it's usually smaller, and in an alloy it also counts how the atoms share the space.", "Our own script averages the atoms' charges, and gives any maximum of the density on a bond between two like atoms of a non-metal or metalloid to those atoms.", "Electrons between the atoms, as in an electride, count as an atom's unless the density has a maximum there.", "The values leave out spin–orbit coupling.", "The remaining notes are on the crystal's structure and ground state.", "r²SCAN can give a metal moments that are too large, or that the real one lacks, and can choose the wrong order."], "caution": "The crystal's structure or ground state is in some doubt; see the notes after the results.", "values": {"mean_charges_e": {"Mn": 0.94, "Pd": -0.24, "Sb": 0.65}, "charges_of_unlike_sites_e": {"Pd1": -0.32, "Pd2": -0.2, "Pd3": -0.21, "Pd4": -0.2, "Pd5": -0.3, "Pd6": -0.2}, "mean_basin_volumes_Å3": {"Mn": 11.3, "Pd": 16.0, "Sb": 17.1}}, "structure": {"cell": {"a": 4.012, "c": 19.867}, "sites": [["Mn", "1a", 0, 0, 0], ["Pd", "1c", 0.5, 0.5, 0], ["Pd", "2e", 0, 0.5, 0.5], ["Pd", "2h", 0.5, 0.5, 0.2001], ["Pd", "2h", 0.5, 0.5, 0.3998], ["Pd", "4i", 0, 0.5, 0.0964], ["Pd", "4i", 0, 0.5, 0.2986], ["Sb", "2g", 0, 0, 0.1905], ["Sb", "2g", 0, 0, 0.3972]], "relaxed_in": "r²SCAN", "starting_structure": "a calculated one from the Alexandria database"}, "ground_state": {"method": "r²SCAN", "program": "our DFT code", "energy_above_hull_meV_per_atom": 38, "magnetic_order": "ferromagnetic", "kind_of_order_is_decided_in_this_method": false}, "notes_on_the_results": {"notes": ["The remaining notes are on the crystal's structure and ground state.", "The magnetic order is undecided, since the lowest states are too close to rank with confidence."]}, "run_times": {"this_property": ["Our DFT code, r²SCAN single point with Bader charges (20 atoms, 676 k-points, spin-polarised): 2.8 min on 16 vCPUs (Intel Xeon)."]}}